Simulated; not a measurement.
{"formula": "Rb2NpPuBr8", "space_group": "P-1", "property": "magnetic ground state among collinear orders", "method": {"name": "r²SCAN+rVV10", "program": "dft", "known_error": "On compounds of Ce, Yb and the actinides in our tests, it told rightly whether a magnet has a net moment or is an antiferromagnet in 29 of 41, and gave moments to 30 of 43 that have no magnetic order."}, "notes": ["The moments are spins alone, and a site's is that within a sphere whose radius is about 0.4 of its atom's shortest bond.", "The values with spin–orbit coupling rest on a further run, with no atom moved and the spins started along c. All the others leave it out. A small change in an actinide's spin doesn't show that the coupling matters little.", "A partly filled 5f shell has several states in r²SCAN, and a calculation can end in one that is up to 0.1 eV per atom above the lowest, with another gap and another ranking of the magnetic orders.", "The moments on neptunium and plutonium are the spins alone, without the orbital moment, which opposes the spin and is usually as large or larger. The real moments on neptunium and plutonium, and their order, may be quite different, or they may vanish. With five 5f electrons plutonium's real moment is about 1 μB at most, and with six it is zero, so a larger spin here doesn't mean a larger real moment.", "r²SCAN puts the filled 5f levels of neptunium and plutonium too high and the empty ones too low, so the real gap may be much wider than r²SCAN's, as it was by 1.5 to 2 eV in our tests of three dioxides."], "caution": "Some of these results are doubtful; see the notes after them.", "values": {"magnetic_order": "antiferromagnetic", "kind_of_order_is_decided_in_this_method": true, "net_moment_μB_per_formula_unit": 0.0, "site_moments_μB": {"Np": [3.72, -3.72], "Pu": [4.79, -4.79]}, "with_spin_orbit": {"sizes_of_spin_moments_μB": {"Np": 3.59, "Pu": 4.62}}, "without_it_on_the_same_k_points": {"sizes_of_spin_moments_μB": {"Np": 3.72, "Pu": 4.79}}}, "structure": {"cell": {"a": 6.947, "b": 8.184, "c": 8.84, "alpha": 74.59, "beta": 107.72, "gamma": 104.09}, "sites": [["Rb", "2i", 0.5909, 0.383, 0.303], ["Np", "1a", 0, 0, 0], ["Pu", "1b", 0, 0, 0.5], ["Br", "2i", 0.1879, 0.3488, 0.9766], ["Br", "2i", 0.1601, 0.3542, 0.4356], ["Br", "2i", 0.266, 0.9303, 0.3347], ["Br", "2i", 0.2679, 0.9371, 0.8283]], "relaxed_in": "r²SCAN+rVV10", "starting_structure": "a calculated one from the Alexandria database"}, "ground_state": {"method": "r²SCAN+rVV10", "program": "dft", "energy_above_hull_meV_per_atom": 80}, "notes_on_the_results": {"notes": ["By their coarse meshes of k-points, the list's energies can be several meV off.", "The crystal's relaxation moved far from the starting structure.", "Spins are parallel out to 4.42 Å, and opposed in all of the Np–Np pairs at 6.95 Å and in all of the Pu–Pu pairs at 6.95 Å. The spins form alternating (100) layers, 6.5 Å apart.", "This is the lowest state found from 15 collinear starts. The list's distances and energies, per Np or Pu atom, are from rougher runs with fewer k-points, on the structure relaxed from parallel spins. With the two compared states relaxed and with the full k-points, this state lies 1.5 meV per Np or Pu atom below parallel spins. The list leaves out further states, from +1.5 up."]}}